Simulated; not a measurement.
{"formula": "Zr2Cu3Al", "space_group": "P6_3/mmc", "property": "orbital make-up of the electronic states", "method": {"name": "r²SCAN, with Löwdin's projections of the states", "program": "our DFT code", "known_error": "In our tests on 61 crystals, our DFT code and VASP agreed within 0.05 eV on a centre and 1 point on a share nine times in ten, but another choice of orbitals often changes a share by 10 to 60% of itself, and typically moves a centre by 0.1 eV, or by 0.3 for an early metal's d and 0.7 for a metal's p."}, "notes": ["Our DFT code projects the states on free atoms' orbitals, made orthogonal by Löwdin's method, and our own script averages over energy, so counts and shares are approximate.", "A shell's centre is the mean energy of the middle 80% of its filled states, over all its element's atoms, and its marks are the means around their 10% and 90% points. Its count includes its share of the bonds, so a formally empty shell has one too.", "Energies are from the Fermi level, and states are counted down to −12 eV, or −17 for Zr 4d and Al 3p. A shell may have gaps between its marks, so its centre is a mean and needn't be a level. Weight in a distant band can pull a mark far out, and the centre too.", "Densities of states are of both spins, and are converged to about 5%, except beside narrow peaks and in dips. Those at the Fermi level are averaged over about 0.1 eV, so beside a steep edge they take in its tail.", "The rest of the states lies in shells that aren't named, such as most elements' outer s, or in no orbital, as between the atoms. Most metals' empty p shells aren't projected on, so their neighbours' counts and shares take in part of that weight.", "The remaining notes are on the crystal's structure and ground state.", "r²SCAN can give a metal moments that are too large, or that the real one lacks, and can choose the wrong order."], "structure": {"cell": {"a": 5.169, "c": 8.135}, "sites": [["Zr", "4f", "1/3", "2/3", 0.0594], ["Cu", "6h", 0.8301, 0.6602, 0.25], ["Al", "2a", 0, 0, 0]], "relaxed_in": "r²SCAN", "starting_structure": "a calculated one from the Alexandria database"}, "values": {"filled_shells": {"Zr 4d": {"electrons_per_atom": 3.2, "centre_eV": -1.73, "lower_mark_eV": -4.7, "upper_mark_eV": -0.2}, "Cu 3d": {"electrons_per_atom": 9.7, "centre_eV": -3.22, "lower_mark_eV": -4.1, "upper_mark_eV": -2.1}, "Al 3p": {"electrons_per_atom": 2.8, "centre_eV": -2.74, "lower_mark_eV": -5.8, "upper_mark_eV": -0.5}}, "states_at_the_fermi_level_per_eV_per_atom": 0.65, "mean_states_per_eV_per_atom_in_ranges_from_the_fermi_level": {"−1.5 to 0 eV": 0.78, "−0.3 to 0 eV": 0.82, "0 to 0.3 eV": 0.57, "0 to 1.5 eV": 0.55}, "shares_at_the_fermi_level_percent": {"Zr 4d": 62, "Cu 3d": 11, "Al 3p": 9, "the rest": 18}, "states_at_the_fermi_level_per_eV_per_atom_of_its_element": {"Zr 4d": 1.23, "Cu 3d": 0.14, "Al 3p": 0.35}}, "ground_state": {"method": "r²SCAN", "program": "our DFT code", "energy_above_hull_meV_per_atom": 27, "magnetic_order": "ferromagnetic"}, "notes_on_the_results": {"notes": ["Within 1.5 eV of the Fermi level the density of states, per eV and atom and averaged over about 0.1 eV, is highest (1.10) at −0.40 eV. It stays above half of that from −1.33 to +0.18 eV. Within 1.5 eV of the Fermi level it is lowest (0.27) at the upper end of that range."]}, "run_times": {"this_property": ["Our DFT code, r²SCAN single point with density of states (12 atoms, 320 k-points, 1,800-point k-mesh for the density of states, spin-polarised): 32 s on 16 vCPUs (AMD EPYC)."]}}